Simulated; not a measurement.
{"formula": "Ag2Al2TeS3", "space_group": "C2", "property": "point defect", "of": {"defect": "S vacancy", "site": ["S", "4c", 0.2496, 0.2874, 0.6989]}, "method": {"name": "DD-RSH-CAM supercell at one k-point, with the atoms held where r²SCAN left them after a search in PBEsol, and corrected for its size", "program": "VASP 6.6.1, with our DFT code for the band gap and the permittivities, and pydefect 0.10.1 for the correction", "known_error": "Seven anion vacancies' levels were 0.2 eV from measured ones on average."}, "notes": ["Only the nearest neighbours are listed, so longer bonds may be left out.", "The remaining notes are on the crystal's structure and ground state.", "r²SCAN puts Cu's and Ag's filled d levels too high, so such a compound's gap is typically 0.6 to 1.1 eV too narrow, and can close."], "structure": {"cell": {"a": 12.043, "b": 5.796, "c": 6.028, "beta": 117.45}, "sites": [["Ag", "4c", 0.1412, 0, 0.8708], ["Al", "4c", 0.1313, 0.544, 0.3967], ["Te", "2a", 0, 0.3008, 0], ["S", "2b", 0, 0.7446, 0.5], ["S", "4c", 0.2496, 0.2874, 0.6989]], "relaxed_in": "r²SCAN", "starting_structure": "a calculated one from the Open Quantum Materials Database"}, "values": {"host_band_gap_eV": 3.11, "stable_charges": [2, 0, -1], "transition_levels": [{"charges": "+2/0", "above_valence_band_eV": 1.23, "below_conduction_band_eV": 1.88}, {"charges": "0/-1", "above_valence_band_eV": 2.6, "below_conduction_band_eV": 0.51}]}, "ground_state": {"method": "r²SCAN", "program": "our DFT code", "energy_above_hull_meV_per_atom": 49, "magnetic_order": "none"}, "notes_on_the_results": {"notes": ["Charges from +2 to −4 were calculated, in a supercell of 48 atoms whose images lie 10.7 Å apart. There, at one mean-value k-point, away from Γ, VASP relaxed 23 defect structures with PBEsol, and then, with r²SCAN, the best at each charge that the defect held. A relaxation stops, often at its first step in the second functional, once it is predicted to gain under 4 meV more in the first or 8 meV in the second, and that gain is counted. One that runs out of steps may have up to 50 meV left. The size correction (after Kumagai and Oba) uses a static permittivity of 8.0 to 8.7 by axis. Of two sites it is on the one that is lowest at a charge of +2, by 0.40 eV in PBEsol. Its other charges were started only there, and on another site its levels may differ.", "VASP then ran DD-RSH-CAM on five of the defect's structures and on the perfect cell, with the atoms held. Those are the states that were stable in r²SCAN or might become so, and the hybrid hasn't tested any other charge. The valence-band top is the perfect cell's highest level, moved by r²SCAN's step from its k-point to the true top, and the gap of 3.1 eV is DD-RSH-CAM's by our DFT code. These values leave out spin–orbit coupling, which narrows the ground state's gap by 0.05 eV. DD-RSH-CAM's share of exact exchange falls from 100% at short range to 17% at long range, which is the inverse of the crystal's electronic permittivity, and is half way between at 0.4 Å.", "As the Fermi level rises through the gap, the defect's charge goes from +2 to 0, then −1. (+2/0) lies 1.23 eV above the valence-band top and 1.88 eV below the conduction-band bottom. It takes more than one electron at once (negative U), and there the charge +1 lies 0.79 eV higher. (0/−1) lies 2.60 eV above the valence-band top and 0.51 eV below the conduction-band bottom.", "Counting from the valence-band top, the study from r²SCAN's energies, in HSE06's gap of 2.6 eV, has (+2/0) at 0.82 eV; (0/−1) at 2.29 eV. That puts (+2/0) 1.78 eV and (0/−1) 0.30 eV below HSE06's conduction-band bottom.", "At a charge of +2, one Al atom nearby moves 1.1 Å away from the site, and then has 2 S at 2.22 Å and 1 Te at 2.53 Å, while one other Al atom moves 1.0 Å away from the site. At a charge of 0, one Ag atom nearby moves 1.6 Å towards the site, and then has 1 Ag at 2.65 Å, 2 Al at 2.74 Å and 1 Te at 2.76 Å, while one other Ag atom moves 1.4 Å towards the site. At a charge of −1, with one unpaired electron and 59% of the atoms' spin on two Al, one Te and one Ag, one Ag atom nearby moves 1.7 Å towards the site, and then has 1 Ag at 2.63 Å, 2 Al at 2.64 to 2.67 Å and 1 Te at 2.77 Å, while one other Ag atom moves 1.5 Å towards the site."]}, "run_times": {"this_property": ["Our DFT code, r²SCAN DFPT permittivity and Born charges with their ground state (8 atoms, 96 k-points, further k-points of its own for the field's response): 26 s on 16 vCPUs (AMD EPYC).", "Our DFT code, RPA@r²SCAN dielectric matrix at one q-point with its ground state (8 atoms, 4 k-points, 779 empty bands, 150 eV screening cutoff): 12 s on 16 vCPUs (AMD EPYC).", "Our DFT code, DD-RSH-CAM single point (8 atoms, 60 k-points): 46 s on 16 vCPUs (AMD EPYC).", "Our DFT code, DD-RSH-CAM's screened stand-in single point with band energies (8 atoms, 60 k-points, bands at 3 k-points): 65 s on 16 vCPUs (AMD EPYC).", "Our DFT code, r²SCAN single point (8 atoms, 60 k-points): 9 s on 4 vCPUs (AMD EPYC).", "Our DFT code, HSE06 single point with band energies (8 atoms, 60 k-points, bands at 3 k-points): 64 s on 16 vCPUs (AMD EPYC).", "Our DFT code, r²SCAN single point with band energies (8 atoms, 5×5×5 k-mesh, bands at 4 k-points): 18 s on 4 vCPUs (AMD EPYC).", "Our DFT code, r²SCAN DFPT Γ-point phonons, permittivity and Born charges with their ground state (8 atoms, 96 k-points, further k-points of its own for the field's response): 30 s on 16 vCPUs (AMD EPYC).", "pydefect, finite-size charge corrections, 30 runs: 2 to 3 s each on 4 vCPUs (AMD EPYC), summing to 72 s.", "Its runs, timed or not, include those on the perfect crystal, and the semilocal search for the defect's structures."]}}